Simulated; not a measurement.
{"formula": "CaRu2SiC", "space_group": "Cmcm", "property": "orbital make-up of the electronic states", "method": {"name": "r²SCAN, with Löwdin's projections of the states", "program": "our DFT code", "known_error": "In our tests on 61 crystals, our DFT code and VASP agreed within 0.05 eV on a centre and 1 point on a share nine times in ten, but another choice of orbitals often changes a share by 10 to 60% of itself, and typically moves a centre by 0.1 eV, or by 0.3 for an early metal's d and 0.7 for a metal's p."}, "notes": ["Our DFT code projects the states on free atoms' orbitals, made orthogonal by Löwdin's method, and our own script averages over energy, so counts and shares are approximate.", "A shell's centre is the mean energy of the middle 80% of its filled states, over all its element's atoms, and its marks are the means around their 10% and 90% points. Its count includes its share of the bonds, so a formally empty shell has one too.", "Energies are from the Fermi level, and states are counted down to −12 eV, or −17 for Si 3p and C 2p. A shell may have gaps between its marks, so its centre is a mean and needn't be a level. Weight in a distant band can pull a mark far out, and the centre too.", "Densities of states are of both spins, and are converged to about 5%, except beside narrow peaks and in dips. Those at the Fermi level are averaged over about 0.1 eV, so beside a steep edge they take in its tail.", "The rest of the states lies in shells that aren't named, such as most elements' outer s, or in no orbital, as between the atoms. Most metals' empty p shells aren't projected on, so their neighbours' counts and shares take in part of that weight.", "The empty d shell of Ca is projected on for the shares, and not for the counts.", "The d shell of Ca is wide enough to take in part of the neighbours' states, so its weight at the Fermi level can be too high."], "structure": {"cell": {"a": 3.856, "b": 10.969, "c": 7.14}, "sites": [["Ca", "4c", 0, 0.4545, 0.25], ["Ru", "8f", 0, 0.1642, 0.0553], ["Si", "4c", 0, 0.7291, 0.25], ["C", "4a", 0, 0, 0]], "relaxed_in": "r²SCAN", "starting_structure": "a calculated one, made by putting other elements into a structure from the Materials Project or the Crystallography Open Database and relaxing it with the learned potential PET-OMat"}, "values": {"filled_shells": {"Ru 4d": {"electrons_per_atom": 7.4, "centre_eV": -2.92, "lower_mark_eV": -5.7, "upper_mark_eV": -0.6}, "Si 3p": {"electrons_per_atom": 2.9, "centre_eV": -3.48, "lower_mark_eV": -5.2, "upper_mark_eV": -0.9}, "C 2p": {"electrons_per_atom": 3.1, "centre_eV": -4.03, "lower_mark_eV": -5.3, "upper_mark_eV": -1.5}}, "states_at_the_fermi_level_per_eV_per_atom": 0.66, "mean_states_per_eV_per_atom_in_ranges_from_the_fermi_level": {"−1.5 to 0 eV": 0.7, "−0.3 to 0 eV": 0.82, "0 to 0.3 eV": 0.51, "0 to 1.5 eV": 0.37}, "shares_at_the_fermi_level_percent": {"Ru 4d": 61, "Si 3p": 12, "Ca 3d": 9, "C 2p": 7, "the rest": 11}, "states_at_the_fermi_level_per_eV_per_atom_of_its_element": {"Ca 3d": 0.31, "Ru 4d": 1.02, "Si 3p": 0.4, "C 2p": 0.22}}, "ground_state": {"method": "r²SCAN", "program": "our DFT code", "energy_above_hull_meV_per_atom": 4, "magnetic_order": "none"}, "notes_on_the_results": {"notes": ["Within 1.5 eV of the Fermi level the density of states, per eV and atom and averaged over about 0.1 eV, is highest (0.85) at −0.20 eV. Within 1.5 eV of the Fermi level it is lowest (0.23) at +1.45 eV."]}, "run_times": {"this_property": ["Our DFT code, r²SCAN single point with density of states, 2 runs (10 atoms, 500 k-points, 2,916-point k-mesh for the density of states): 21 to 28 s each on 16 vCPUs (AMD EPYC).", "Of these, the runs added for the analysis of the shells (methods run: r²SCAN) used 7.5 vCPU-minutes.", "Of these, the runs added for the analysis of the Fermi level (methods run: r²SCAN) used 5.6 vCPU-minutes.", "A calculation may also rest on runs that weren't added for it."]}}